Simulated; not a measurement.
{"formula": "Pd4AgAu2", "space_group": "P1", "property": "orbital make-up of the electronic states", "method": {"name": "r²SCAN, with Löwdin's projections of the states", "program": "our DFT code", "known_error": "In our tests on 61 crystals, our DFT code and VASP agreed within 0.05 eV on a centre and 1 point on a share nine times in ten, but another choice of orbitals often changes a share by 10 to 60% of itself, and typically moves a centre by 0.1 eV, or by 0.3 for an early metal's d and 0.7 for a metal's p."}, "notes": ["Our DFT code projects the states on free atoms' orbitals, made orthogonal by Löwdin's method, and our own script averages over energy, so counts and shares are approximate.", "A shell's centre is the mean energy of the middle 80% of its filled states, over all its element's atoms, and its marks are the means around their 10% and 90% points. Its count includes its share of the bonds, so a formally empty shell has one too.", "Energies are from the Fermi level, and states are counted down to −12 eV. A shell may have gaps between its marks, so its centre is a mean and needn't be a level. Weight in a distant band can pull a mark far out, and the centre too.", "Densities of states are of both spins, and are converged to about 5%, except beside narrow peaks and in dips. Those at the Fermi level are averaged over about 0.1 eV, so beside a steep edge they take in its tail.", "The rest of the states lies in shells that aren't named, such as most elements' outer s, or in no orbital, as between the atoms. Most metals' empty p shells aren't projected on, so their neighbours' counts and shares take in part of that weight.", "These states are calculated without spin–orbit coupling, which would split Au 5d."], "structure": {"cell": {"a": 4.899, "b": 6.31, "c": 7.474, "alpha": 89.94, "beta": 89.78, "gamma": 104.91}, "sites": [["Pd", "1a", 0, 0, 0], ["Pd", "1a", 0.0015, 0.4986, 0.4995], ["Pd", "1a", 0.2884, 0.3651, 0.2147], ["Pd", "1a", 0.4307, 0.288, 0.5706], ["Pd", "1a", 0.4356, 0.788, 0.071], ["Pd", "1a", 0.7191, 0.6473, 0.7857], ["Pd", "1a", 0.8582, 0.075, 0.6423], ["Pd", "1a", 0.8631, 0.5768, 0.1417], ["Ag", "1a", 0.1455, 0.9311, 0.3542], ["Ag", "1a", 0.5756, 0.7131, 0.4282], ["Au", "1a", 0.1467, 0.4316, 0.8564], ["Au", "1a", 0.2844, 0.8594, 0.7129], ["Au", "1a", 0.5721, 0.2167, 0.9293], ["Au", "1a", 0.7191, 0.1508, 0.2866]], "relaxed_in": "r²SCAN", "starting_structure": "a calculated one from the Alexandria database"}, "values": {"filled_shells": {"Pd 4d": {"electrons_per_atom": 9.4, "centre_eV": -2.04, "lower_mark_eV": -4.5, "upper_mark_eV": -0.4}, "Ag 4d": {"electrons_per_atom": 9.8, "centre_eV": -4.15, "lower_mark_eV": -5.5, "upper_mark_eV": -2.0}, "Au 5d": {"electrons_per_atom": 9.7, "centre_eV": -3.94, "lower_mark_eV": -5.5, "upper_mark_eV": -1.4}}, "states_at_the_fermi_level_per_eV_per_atom": 0.76, "mean_states_per_eV_per_atom_in_ranges_from_the_fermi_level": {"−1.5 to 0 eV": 1.72, "−0.3 to 0 eV": 1.41, "0 to 0.3 eV": 0.43, "0 to 1.5 eV": 0.3}, "shares_at_the_fermi_level_percent": {"Pd 4d": 81, "Au 5d": 7, "Ag 4d": 2, "the rest": 11}, "states_at_the_fermi_level_per_eV_per_atom_of_its_element": {"Pd 4d": 1.07, "Ag 4d": 0.081, "Au 5d": 0.19}}, "ground_state": {"method": "r²SCAN", "program": "our DFT code", "energy_above_hull_meV_per_atom": 12, "magnetic_order": "none"}, "notes_on_the_results": {"notes": ["Within 1.5 eV of the Fermi level the density of states, per eV and atom and averaged over about 0.1 eV, is highest (2.02) at −0.50 eV. Within 1.5 eV of the Fermi level it is lowest (0.24) at +0.65 eV."]}, "run_times": {"this_property": ["Our DFT code, r²SCAN single point with density of states (14 atoms, 240 k-points, 1,386-point k-mesh for the density of states): 7.1 min on 16 vCPUs (Intel Xeon)."]}}